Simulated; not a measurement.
{"formula": "C22H18", "space_group": "P-1", "property": "orbital make-up of the electronic states", "method": {"name": "r²SCAN+rVV10, with Löwdin's projections of the states", "program": "our DFT code", "known_error": "In our tests on 61 crystals, our DFT code and VASP agreed within 0.05 eV on a centre and 1 point on a share nine times in ten, but another choice of orbitals often changes a share by 10 to 60% of itself, and typically moves a centre by 0.1 eV, or by 0.3 for an early metal's d and 0.7 for a metal's p."}, "notes": ["Our DFT code projects the states on free atoms' orbitals, made orthogonal by Löwdin's method, and our own script averages over energy, so counts and shares are approximate.", "A shell's centre is the mean energy of the middle 80% of its filled states, over all its element's atoms, and its marks are the means around their 10% and 90% points. Its count includes its share of the bonds, so a formally empty shell has one too.", "Energies are from the valence-band top, and states are counted down to −12 eV, or −17 for C 2p. A shell may have gaps between its marks, so its centre is a mean and needn't be a level. Weight in a distant band can pull a mark far out, and the centre too.", "The shares of the highest filled and the lowest empty state are means over any states that are degenerate with them. Those within 0.3 eV can differ, since a flatter band nearby can outweigh that state.", "The rest of the states lies in shells that aren't named, such as most elements' outer s, or in no orbital, as between the atoms.", "The remaining notes are on the crystal's structure and ground state.", "In a crystal of molecules, the gap in r²SCAN+rVV10 was typically 35 to 45% narrower than by G₀W₀ in our tests."], "structure": {"cell": {"a": 5.899, "b": 9.892, "c": 12.953, "alpha": 109.19, "beta": 90.19, "gamma": 96.38}, "sites": [["C", "2i", 0.0351, 0.211, 0.0131], ["C", "2i", 0.052, 0.0957, 0.8181], ["C", "2i", 0.0868, 0.5795, 0.2267], ["C", "2i", 0.1144, 0.4935, 0.2908], ["C", "2i", 0.1549, 0.1842, 0.9175], ["C", "2i", 0.1749, 0.9682, 0.1886], ["C", "2i", 0.189, 0.852, 0.9922], ["C", "2i", 0.2303, 0.0367, 0.3878], ["C", "2i", 0.2534, 0.5976, 0.155], ["C", "2i", 0.2835, 0.0622, 0.2942], ["C", "2i", 0.2888, 0.3691, 0.456], ["C", "2i", 0.285, 0.7885, 0.548], ["C", "2i", 0.2926, 0.9406, 0.0913], ["C", "2i", 0.3038, 0.1277, 0.499], ["C", "2i", 0.3095, 0.4226, 0.284], ["C", "2i", 0.3257, 0.2929, 0.5326], ["C", "2i", 0.3198, 0.8005, 0.653], ["C", "2i", 0.3418, 0.3297, 0.3499], ["C", "2i", 0.4485, 0.1921, 0.2948], ["C", "2i", 0.4491, 0.5289, 0.1483], ["C", "2i", 0.4622, 0.7849, 0.469], ["C", "2i", 0.4759, 0.4419, 0.2114], ["H", "2i", -0.0179, 0.4772, 0.345], ["H", "2i", 0.0668, 0.3682, 0.7687], ["H", "2i", 0.1161, 0.2791, 0.0906], ["H", "2i", 0.1164, 0.94, 0.3818], ["H", "2i", 0.1503, 0.0718, 0.745], ["H", "2i", 0.1107, 0.7803, 0.5173], ["H", "2i", 0.1725, 0.8016, 0.7034], ["H", "2i", 0.223, 0.4723, 0.4912], ["H", "2i", 0.2292, 0.6637, 0.1046], ["H", "2i", 0.2388, 0.0856, 0.5619], ["H", "2i", 0.2735, 0.3452, 0.6148], ["H", "2i", 0.2843, 0.8316, 0.9182], ["H", "2i", 0.3314, 0.2302, 0.9207], ["H", "2i", 0.3692, 0.6094, 0.7942], ["H", "2i", 0.4011, 0.7756, 0.3878], ["H", "2i", 0.4182, 0.4579, 0.9066], ["H", "2i", 0.4692, 0.9858, 0.0934], ["H", "2i", 0.4706, 0.1849, 0.2099]], "relaxed_in": "r²SCAN+rVV10", "starting_structure": "a measured one from the Crystallography Open Database"}, "values": {"filled_shells": {"C 2p": {"electrons_per_atom": 3.1, "centre_eV": -5.34, "lower_mark_eV": -11.5, "upper_mark_eV": -1.2}, "H 1s": {"electrons_per_atom": 0.7, "centre_eV": -5.95, "lower_mark_eV": -9.9, "upper_mark_eV": -3.2}}, "shares_within_0.3_eV_of_the_valence_band_top_percent": {"C 2p": 96, "H 1s": 3, "the rest": 2}, "shares_within_0.3_eV_of_the_conduction_band_bottom_percent": {"C 2p": 92, "H 1s": 1, "the rest": 7}, "shares_of_the_highest_filled_state_percent": {"C 2p": 96, "H 1s": 2, "the rest": 2}, "shares_of_the_lowest_empty_state_percent": {"C 2p": 93, "H 1s": 1, "the rest": 6}}, "ground_state": {"method": "r²SCAN+rVV10", "program": "our DFT code", "energy_above_hull_meV_per_atom": 203, "magnetic_order": "none"}, "notes_on_the_results": {"notes": ["The remaining notes are on the crystal's structure and ground state.", "Its volume ends 5% smaller than in the measured structure from which it began. The calculation leaves out thermal and zero-point expansion."]}, "run_times": {"this_property": ["Our DFT code, r²SCAN+rVV10 single point with density of states (80 atoms, 45 k-points, 300-point k-mesh for the density of states): 1.9 min on 16 vCPUs (AMD EPYC)."]}}